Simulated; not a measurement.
{"property": "core-level binding energies and their shifts (XPS)", "surface": "amorphous HfO₂ with 6.7 F per nm²", "species": "NH3 (ammonia), adsorbed whole. Its N is bonded to 1 Hf of the surface. It donates 1 hydrogen bond. Within the slab 1 Hf–F bond opened.", "structure_from": "r²SCAN+rVV10 in our DFT code relaxed it, after a search with a learned potential. It's the lowest structure found in which the adsorbate stays whole, and its reactions, which may lead lower, weren't searched for. In that functional it lies at -1.63 eV from the clean slab and the free adsorbate.", "series": ["Core levels after adsorption of the hydrides of C, N, O and F on amorphous HfO₂ with 6.7 F per nm², changing the element", "Core levels after adsorption of the hydrides of group 15 on amorphous HfO₂ with 6.7 F per nm², changing the element", "Core levels after adsorption of NHx on amorphous HfO₂ with 6.7 F per nm², changing the number of H", "Core levels after adsorption of NH3 on amorphous HfO₂, changing how the surface is ended"], "slab": "The slab was cut from a glass that the learned potential PET-MAD-S 1.6 quenched from the melt, and that r²SCAN+rVV10 relaxed to zero stress. Its lower part is held, and carries three split water molecules. That potential placed the water, and annealed the slab, and r²SCAN+rVV10 then chose among several forms. The top's F atoms took the places of the hydroxyls from four split water molecules. Here its cell has 55 O, 28 Hf, 8 F, 9 H and N in all, on 1.19 nm², which makes 0.84 of the added species per nm². This is one patch of 1.2 nm² of one glass, whose sites differ from each other and from other patches'. The clean face is metastable, as a rearranged form of a slab of 97 atoms lies about 0.3 eV lower in r²SCAN+rVV10.", "definition": "A binding energy is the energy that takes one electron out of that atom's core shell, with the other electrons relaxed and the nuclei held, as in the main line of an X-ray photoelectron spectrum (XPS). It counts from the clean face's vacuum level, with the substrate's own lines held where they are on the clean face, as spectra are aligned in practice. A measured spectrum counts from the sample's Fermi level, and so lies several eV lower, so it's the distances between the lines here, the substrate's included, that compare with one. A shift is this line less the other, so that a positive one is a higher binding energy. Its initial-state part is the change in the depth of the shell's Kohn–Sham level without a hole, and its final-state part is the rest, which is negative where the hole is better screened. Satellites, multiplets and vibrations are left out.", "method": "Plane-wave PAW DFT in VASP 6.6.1, in r²SCAN, HSE06 and PBEsol, all on that one structure, with a cutoff of 450 eV, real-space projectors, Gaussian smearing of 0.05 eV, the Γ point, and the Coulomb kernel cut off across the vacuum. The PAW files are O, Hf_sv_GW, F, H and N_GW. Each energy is the difference of two self-consistent total energies, with and without the hole (ΔSCF). The hole is spherical and has no spin, and the rest of the core is frozen. The runs have no spin. The electron leaves the slab. Our own classical correction turns the thin slab, with a hole in every cell, into a thick solid with one hole. It treats the hole as a charge in a layered dielectric (after Komsa and Pasquarello, Phys. Rev. Lett. 110, 095505, 2013), whose permittivity is the slab's own answer to a field in r²SCAN. With a hole the bands' fillings are held, with few or no empty bands, so VASP's warnings of too few bands and of their order are expected. The energy is minimised until a step gains under 3 meV, or for at most 16 steps (twice, if those still gain over 30), in PBEsol from the ground state's orbitals, and then in each other functional from the last one's. That aims at the state which grows out of the ground state, though where the hole pulls an empty level down, electrons can drift into it. Charges are Bader's, from critic2, and count the hole's own. They're only a rough guide to a shift, since a hole makes its atom's basin swell, and the border between two atoms of one element moves easily. So a species' gain of Bader electrons overstates what the hole draws from the slab, most of all where its atom is bonded to the surface. A bond here is a distance within about 0.4 Å of the sum of two covalent radii.", "scale": "The calculation gives only differences, so each functional is made to match one measured line of each element, which no shift depends on: N 1s at 405.52 eV in NH3 gas (as given by Jana and Herbert, 2023); Hf 4f7/2 at 14.2 eV from the Fermi level in hafnium (as given by the X-Ray Data Booklet), with HSE06 made to match r²SCAN on HfCl4 gas instead; F 1s at 694.31 eV in HF gas (as given by Beach, 1985); O 1s at 539.9 eV in H2O gas (as given by Ozaki et al., 2016). ", "known_errors": "Our lab check was on OH, water and small molecules on oxides, half of them on TiO₂. r²SCAN missed 14 measured shifts between two lines of one element in one sample by 0.30 eV on average, or 11% of their mean size (HSE06 by 0.31 eV and PBEsol by 0.29 eV), and by 1.1 at most, and had the right sign in 14 of the 14 of 0.2 eV or more. It missed 4 distances between lines of unlike elements by 0.34 eV on average, or 0.16% (HSE06 by 0.26 eV and PBEsol by 0.53 eV), and by 0.5 at most. That met our own marks. It had no case like this one, with such a species on this sort of substrate, so these values' errors may be larger. A transition metal's own line in a compound is less sure: r²SCAN missed 6 measured shifts of Ti, Cr, Fe and Co between gases by 0.45 eV on average, or 18% (HSE06 by 0.30 eV). The scale of Hf is set in a metallic crystal, and carries over to other materials less well. On such scales r²SCAN's binding energies of gases were off from measurements by -0.1 to +0.1 eV for Sn, -1.2 to -0.3 eV for Ti, -1.1 to -0.3 eV for Cr, +0.3 to +0.4 eV for Fe and +0.2 to +0.9 eV for Co (at most 0.3%), and no other element was tested. A distance between such a line and another element's has that error too, and shifts between like compounds should be surer. On the molecules by which we chose the PAW files, r²SCAN's shifts differed on average from those of all-electron PySCF, whose whole core relaxes, by 0.04 eV for N (1%; 8 molecules; 0.02 eV in the final-state part alone), 0.04 eV for Hf (2%; 3 molecules; 0.25 eV in the final-state part alone), 0.03 eV for F (3%; 8 molecules; 0.01 eV in the final-state part alone) and 0.03 eV for O (2%; 8 molecules; 0.05 eV in the final-state part alone). In tests on a few insulators and semiconductors, a line moved by 0.03 eV on average and 0.16 at most with the holes twice as far apart, at the same coverage (21 holes, in PBEsol); by 0.03 eV on average and 0.10 at most with a thicker slab (9 holes, in PBEsol); by 0.01 eV on average and 0.08 at most with a finer k-mesh (15 holes, in PBEsol); by 0.03 eV on average and 0.13 at most with a cutoff of 600 eV and exact projectors (9 holes, in r²SCAN). Between our thin slabs of one compound, the distance of the substrate's own lines from each other varies by up to about 0.4 eV (0.7 in SrTiO₃). No shift of a surface species from a free molecule was checked against measurements, and such a one also has the error of the face's vacuum level. The lines are for this coverage, and include the field of the species in the other cells. In three PBEsol tests outside metals, a quarter of the coverage moved a line by 0.14 to 0.37 eV, or 14 to 27% of the species' change to the vacuum level. A line also depends on its structure: bonds 0.02 Å shorter moved one molecule's Hf 4f by 0.22 eV.", "substrate": {"about": "Its own lines are of a hole on one atom near the clean slab's middle, which is only 7 Å under its outermost atoms, moved by their initial-state shifts to the mean of that element's atoms there.", "binding_energy_eV": {"Hf 4f7/2": {"r²SCAN": 21.88, "HSE06": 21.89, "PBEsol": 21.55}, "O 1s": {"r²SCAN": 535.63, "HSE06": 535.63, "PBEsol": 535.78}}, "standard_deviation_of_those_atoms'_levels_in_r²SCAN_eV": {"Hf": 0.26, "O": 0.31}, "electronic_permittivity_in_the_slab's_middle_in_r²SCAN": 4.3, "change_of_the_vacuum_level_from_the_clean_face's_in_r²SCAN_eV": -0.64}, "lines": [{"line": "N 1s", "atom": "N1", "which_is": "N in NH3, bonded to 3 H, and to Hf of the surface", "atoms_like_it_with_itself": 1, "bond_lengths_ang": {"H": [1.01, 1.02, 1.02], "surface Hf": [2.33]}, "hydrogen_bonds": ["donated to F, 2.03 Å from the H"], "height_over_the_clean_face's_outermost_heavy_atom_ang": -0.4, "binding_energy_eV": {"r²SCAN": 406.39, "HSE06": 406.46, "PBEsol": 406.3}, "shifts": [{"from": "free NH3's N bonded to 3 H", "eV": {"r²SCAN": 0.87, "HSE06": 0.94, "PBEsol": 0.78}, "initial-state_part_in_r²SCAN_eV": 2.47, "final-state_part_in_r²SCAN_eV": -1.6}], "in_r²SCAN": {"bader_charge_without_and_with_the_hole_e": [-1.28, -1.28], "species'_gain_of_bader_electrons_with_the_hole": 0.15, "correction_for_the_hole's_images_already_included_eV": 2.82}}, {"line": "Hf 4f7/2", "atom": "Hf2", "which_is": "surface Hf bonded to 3 O and 3 F, and to N of the species", "atoms_like_it_with_itself": 1, "bond_lengths_ang": {"O": [1.97, 2.02, 2.04], "F": [2.22, 2.24, 2.26], "species N": [2.33]}, "height_over_the_clean_face's_outermost_heavy_atom_ang": -2.7, "binding_energy_eV": {"r²SCAN": 22.5, "HSE06": 22.52, "PBEsol": 22.13}, "shifts": [{"from": "the substrate's own line", "eV": {"r²SCAN": 0.62, "HSE06": 0.64, "PBEsol": 0.58}, "initial-state_part_in_r²SCAN_eV": 0.4, "final-state_part_in_r²SCAN_eV": 0.22}], "in_r²SCAN": {"bader_charge_without_and_with_the_hole_e": [2.67, 2.84], "correction_for_the_hole's_images_already_included_eV": 2.39}}, {"line": "F 1s", "atom": "F3", "which_is": "surface F bonded to Hf", "atoms_like_it_with_itself": 1, "bond_lengths_ang": {"Hf": [1.96]}, "hydrogen_bonds": ["accepted from N, 2.03 Å from the H"], "height_over_the_clean_face's_outermost_heavy_atom_ang": -1.6, "binding_energy_eV": {"r²SCAN": 690.55, "HSE06": 690.52, "PBEsol": 690.53}, "in_r²SCAN": {"bader_charge_without_and_with_the_hole_e": [-0.75, 0.02], "correction_for_the_hole's_images_already_included_eV": 2.53}}], "agreement_of_the_functionals": {"shifts_whose_sign_they_agree_on": 2, "shifts_whose_sign_they_disagree_on": 0, "their_mean_span": "0.11 eV, or 15% of the shifts' mean size"}, "clean_face's_top_atoms'_binding_energies_in_r²SCAN_eV": ["F bonded to 2 Hf, 1.6 Å deep: 691.22", "Hf bonded to 5 O and F, 3.2 Å deep: 22.53", "F bonded to Hf, 0.0 Å deep: 690.53", "Hf bonded to 6 O and F, 3.5 Å deep: 22.35", "Hf bonded to 5 F and O, 1.8 Å deep: 23.44", "Hf bonded to 3 O and 4 F, 2.7 Å deep: 22.87", "Hf bonded to 4 O and 2 F, 3.4 Å deep: 22.77"], "structure": {"about": "In Å, with z along the outward normal. The atoms with lines are numbered, and the rest of the species and the slab's nearest atoms follow.", "cell_ang": [[11.045, 0.0, 0.0], [-0.301, 10.819, 0.0], [0.0, 0.0, 23.0]], "atoms": ["N1 0.00 0.00 0.00", "Hf2 -0.49 0.25 -2.26", "F3 2.03 -1.54 -1.21", "H 0.08 0.89 0.48", "H 0.86 -0.53 0.11", "H -0.75 -0.53 0.44", "Hf 2.79 -1.23 -3.00", "O -1.31 1.37 -3.65", "O 1.36 0.42 -3.05", "O -0.63 -1.28 -3.60", "F 0.15 2.26 -1.56", "F -1.79 -1.41 -1.55", "F -2.24 1.31 -1.31", "O 3.12 -3.55 -3.29", "F -0.82 3.86 0.41", "O -3.54 -0.21 -3.16", "O 4.80 -1.71 -2.84", "Hf -3.18 1.92 -3.07", "Hf -2.55 -2.11 -3.42", "O 1.90 -1.79 -4.66", "Hf 0.07 -1.11 -5.52"]}, "run_times": ["the ground state of a slab in VASP, in PBEsol and then r²SCAN and then HSE06, with its answer to a field (101 atoms): 2,175 s on 16 vCPUs (AMD EPYC).", "a core hole of a slab in VASP, in PBEsol and then r²SCAN and then HSE06, 3 runs (101 atoms): 1,153 to 1,327 s each on 16 vCPUs (AMD EPYC)."]}